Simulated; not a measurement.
{"formula": "LiRhCl4", "space_group": "P2/m", "property": "spin–orbit splittings at the band edges", "method": {"name": "r²SCAN with spin–orbit coupling", "program": "dft", "known_error": "In our tests on 11 semiconductors with no atom heavier than tellurium, r²SCAN's split-off energies were typically 5% under the measured ones (in Carrier and Wei, arXiv:cond-mat/0403409), while its gaps are usually too narrow, and its spin splittings have had only one test against measurement (Sakano et al., arXiv:1205.3005)."}, "notes": ["The bands, and so the gap, were made self-consistent with spin–orbit coupling, with no atom moved.", "The crystal has an inversion, which with time reversal keeps every level twofold, so no band's spins are split.", "Coordinates of k are in the reciprocal axes of the conventional cell.", "The remaining notes are on the crystal's structure and ground state.", "In our tests on compounds of Rh, Ir, Pd, Pt or Au with oxygen or a halogen, the gap in r²SCAN+rVV10 was typically 30 to 50% narrower than HSE06's, which may itself be too wide."], "structure": {"cell": {"a": 5.572, "b": 3.499, "c": 6.149, "beta": 90.8}, "sites": [["Li", "1a", 0, 0, 0], ["Rh", "1f", 0, 0.5, 0.5], ["Cl", "2m", 0.2335, 0, 0.6488], ["Cl", "2n", 0.2395, 0.5, 0.1873]], "relaxed_in": "r²SCAN+rVV10", "starting_structure": "a calculated one from the Alexandria database"}, "values": {"r²SCAN_gap_without_the_coupling_eV": 1.51, "r²SCAN_gap_with_the_coupling_eV": 1.49, "valence_top_at": "zone-boundary point k = (0.5, 0, −0.5)", "conduction_bottom_at": "near k = (0.19, 0.24, 0.21)", "valence_spin_splitting_meV": 0, "valence_spin_splitting_coefficient_α_eV_Å": 0, "conduction_spin_splitting_meV": 0, "conduction_spin_splitting_coefficient_α_eV_Å": 0}, "ground_state": {"method": "r²SCAN+rVV10", "program": "dft", "energy_above_hull_meV_per_atom": 27, "magnetic_order": "none"}, "notes_on_the_results": {"notes": ["Without the coupling, neither edge is a threefold level that lies clear of the other bands, so no split-off energy is given."]}, "run_times": {"this_property": ["r²SCAN single point, 2 runs (6 atoms): 7 s (80 k-points) and 11 s (320 k-points) on 4 vCPUs (Intel Xeon).", "r²SCAN single point with band energies, 3 runs (6 atoms, 80 k-points): from 14 s (bands at 15 k-points) to 19 s (bands at 50 k-points) on 4 vCPUs (Intel Xeon), summing to 48 s.", "r²SCAN+SOC single point with band energies (6 atoms, 80 k-points, with a search for the band edges over many further k-points): 6 s on 16 vCPUs (AMD EPYC).", "Together these used 6.0 vCPU-minutes."]}}